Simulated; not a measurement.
{"formula": "Na2Ga2GeS6", "space_group": "Fdd2", "property": "relaxed structure and ground state", "method": {"name": "r²SCANh", "program": "dft", "in_general": "The crystal is relaxed with density functional theory in a plane-wave PAW code, using r²SCANh, a hybrid of r²SCAN with a tenth of exact exchange, with spin. DFT starts from a learned potential's guess (PET-MAD or PET-OMat) where that lies near the starting structure, and from the starting structure too where the guess goes far. A few collinear magnetic orders are tried wherever a moment survives, and the relaxation keeps the starting symmetry unless such an order lowers it. All this is at 0 K, for perfectly ordered crystals, without zero-point energy, spin–orbit coupling, a Hubbard U or long-range dispersion forces. Here r²SCAN relaxes each crystal first and searches its magnetic orders. r²SCANh then relaxes it again on a coarser k-mesh, and its energy is corrected to the usual mesh by the change that r²SCAN shows between the two. That leaves an error of about 2 meV per atom in an insulator, and up to 20 in a metal. Where both functionals give a crystal no moments and a gap of over 0.15 eV, and r²SCAN shows that the coarser mesh displaces its structure, that is corrected in the same way."}, "structure": {"cell": {"a": 12.573, "b": 22.635, "c": 7.323}, "sites": [["Na", "16b", 0.0833, 0.2048, 0], ["Ga", "16b", 0.109, 0.1172, 0.538], ["Ge", "8a", 0, 0, 0.2544], ["S", "16b", 0.0504, 0.4252, 0.5816], ["S", "16b", 0.0645, 0.3614, 0.0683], ["S", "16b", 0.1112, 0.2736, 0.6766]], "relaxed_in": "r²SCANh", "starting_structure": "a measured one from the Crystallography Open Database", "before_relaxation": {"space_group": "Fdd2", "cell": {"a": 12.405, "b": 22.73, "c": 7.274}, "sites": [["Na", "16b", 0.0814, 0.2052, 0], ["Ga", "16b", 0.1151, 0.1153, 0.5307], ["Ge", "8a", 0, 0, 0.259], ["S", "16b", 0.0478, 0.4241, 0.5792], ["S", "16b", 0.0608, 0.3635, 0.0667], ["S", "16b", 0.1069, 0.2725, 0.6837]]}}, "values": {"volume_Å3_per_atom": 23.68, "density_g_per_cm3": 2.87, "formation_energy_eV_per_atom": -0.991, "band_gap_eV": 3.93, "least_direct_gap_eV": 3.93, "magnetic_order": "none"}, "measured": ["Measured at an unlisted temperature: a = 12.405 Å, b = 22.730 Å and c = 7.274 Å (Yohannan and Vidyasagar, Journal of Solid State Chemistry, 2016; COD 1561497). The relaxed volume is 1.6% larger. In the measured cell, the relaxed fractional coordinates put every atom within 0.11 Å of its measured place."], "notes_on_the_results": {"notes": ["Relaxed Na₂Ga₂GeS₆: space group Fdd2, 22 atoms in the primitive cell, 23.68 Å³ per atom, 2.87 g/cm³", "Neighbours: Na has 6 S (4 at 2.81 to 2.91 and 2 at 3.44 to 3.59 Å) [1 more S at 3.96 Å]. Ga has 4 S (1 at 2.25, 1 at 2.27 and 2 at 2.30 Å) [GaS₄ tetrahedron, angles 101 to 115°]. Ge has 4 S (2 at 2.21 and 2 at 2.22 Å) [GeS₄ tetrahedron]. S1 has 1 Ge at 2.21 Å, 1 Ga at 2.30 Å (Ge–S–Ga 102°) and 2 Na at 2.91 and 3.44 Å. S2 has 2 Ga at 2.25 and 2.27 Å (108° apart) and 2 Na at 2.81 and 3.59 Å. S3 has 1 Ge at 2.22 Å, 1 Ga at 2.30 Å (Ge–S–Ga 107°) and 2 Na at 2.81 and 2.86 Å. The shortest Ga–Ge distance is 3.50 Å, Ga–Ga 3.65 Å and Na–Ga 3.88 Å.", "Formation energy: −0.991 eV per atom, from bcc Na (space group Im-3m), α-Ga (space group Cmce), Ge (space group Fd-3m) and orthorhombic S₈ (space group Fddd).", "Magnetism: no moments.", "r²SCAN had relaxed the crystal to 23.74 Å³ per atom.", "Band gap (r²SCANh): 3.93 eV, direct, at Γ. On this structure r²SCAN's gap is 3.29 eV, and direct."]}, "run_times": {"this_calculation": ["r²SCAN single point, 4 runs (22 atoms): from 6 s (9 k-points) to 28 s (21 k-points, spin-polarised) on 4 vCPUs (AMD EPYC), summing to 82 s.", "r²SCAN relaxation (22 atoms, 21 k-points, 5 steps): 9 s on 16 vCPUs (AMD EPYC).", "r²SCANh relaxation (22 atoms, 9 k-points, 4 steps): 60 s on 16 vCPUs (AMD EPYC).", "r²SCAN single point with band energies (22 atoms, 20 k-points, bands at 27 k-points): 8 s on 16 vCPUs (AMD EPYC).", "r²SCAN single point with band energies (22 atoms, 20 k-points, bands at 4 k-points): 15 s on 4 vCPUs (AMD EPYC).", "r²SCANh single point with band energies (22 atoms, 15 k-points, bands at 2 k-points): 33 s on 16 vCPUs (AMD EPYC).", "Together these used 36 vCPU-minutes."]}}